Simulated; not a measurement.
{"formula": "NbCo2Ir", "space_group": "Cmcm", "property": "electric field gradients and quadrupole couplings", "method": {"name": "r²SCAN", "program": "dft", "known_error": "These runs use the DFT code's usual PAW data, as the ground state did."}, "notes": ["The gradients are for atoms at rest. Vzz is the tensor's principal value of largest size. A coupling is the size of eQVzz/h, for the isotope's tabulated quadrupole moment Q (Stone, IAEA, INDC(NDS)-0833, 2021).", "Spin–orbit coupling is left out, which can move the gradients at and beside Ir. In our tests it moved some heavy elements' by next to nothing, and Bi's in Bi₂Se₃ by over half.", "The gradients are those of the magnetic state, whose order, uneven filling of the orbitals or slight distortion can give a site a gradient or an asymmetry that the structure's symmetry forbids. Where it makes a site's atoms differ, the largest is given. An NQR line leaves out the hyperfine field of that order, which would split it.", "The remaining notes are on the crystal's structure and ground state.", "r²SCAN puts the magnetic metals Cr, Fe and Co too low in energy beside many of their compounds, so one that has been made can seem unstable, most of all where that element is among its competing phases.", "r²SCAN can give a metal moments that are too large, or that the real one lacks, and can choose the wrong order."], "caution": "Some of these results are doubtful; see the notes after them.", "structure": {"cell": {"a": 5.397, "b": 9.097, "c": 4.303}, "sites": [["Nb", "4c", 0, 0.1633, 0.25], ["Co", "8g", 0.241, 0.4184, 0.25], ["Ir", "4c", 0, 0.6585, 0.25]], "relaxed_in": "r²SCAN", "starting_structure": "a calculated one from the Open Quantum Materials Database"}, "values": {"sites": {"Nb": {"Vzz_1e21_V_per_m2": 2.31, "asymmetry": 0.95, "isotope": "93Nb", "quadrupole_coupling_size_MHz": 17.9, "highest_NQR_line_MHz": 2.75}, "Co": {"Vzz_1e21_V_per_m2": 2.41, "asymmetry": 0.52, "isotope": "59Co", "quadrupole_coupling_size_MHz": 24.5, "highest_NQR_line_MHz": 5.11}, "Ir": {"Vzz_1e21_V_per_m2": -9.81, "asymmetry": 0.32, "Vzz_axis": "along c", "isotope": "191Ir", "quadrupole_coupling_size_MHz": 194, "highest_NQR_line_MHz": 98.5}}}, "ground_state": {"method": "r²SCAN", "program": "dft", "energy_above_hull_meV_per_atom": 13, "magnetic_order": "antiferromagnetic"}, "notes_on_the_results": {"notes": ["By Löwdin's projections in the DFT code, Ir's d orbitals hold 7.97 electrons, and dxy + dx²−y² − (dxz + dyz)/2 − dz² is −0.01, with z along the axis of Vzz. These counts move charge from anions to cations, so they compare only between sites with like neighbours, and to about 0.03 electron. A positive imbalance makes Vzz more positive, but uneven p orbitals, which aren't counted, often outweigh it.", "The gradient at Ir is less sure than the known error says.", "At Nb and Co, a coarser mesh of k-points may change the gradient by up to a quarter, or by 0.04 × 10²¹ V/m² where it is small.", "Where the asymmetry is near 1, Vzz's sign and axis say little."]}, "run_times": {"this_property": ["r²SCAN single point with electric field gradients (16 atoms, 880 k-points, spin-polarised): 2.0 min on 16 vCPUs (Intel Xeon).", "r²SCAN single point with electric field gradients on a coarser k-mesh as a check (16 atoms, 432 k-points, spin-polarised): 92 s on 16 vCPUs (Intel Xeon).", "r²SCAN single point (16 atoms, 432 k-points, spin-polarised): 56 s on 16 vCPUs (AMD EPYC).", "Together these used 71 vCPU-minutes."]}}